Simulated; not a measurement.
{"formula": "LiMnBO3", "space_group": "P-6", "property": "piezoelectric response", "method": {"name": "r²SCAN+U (U = 1.7 eV on Mn), from the Berry phases and stresses of strained cells, the Born charges and the vibrations at Γ, at 0 K, with those charges from Berry phases, and with the electronic permittivity in HSE06, in its magnetic order and averaged over that order's domains", "program": "dft", "known_error": "In our tests of r²SCAN on three crystals like wurtzite, d₃₃ was 2 to 20% from the measured one, and a soft crystal's coefficients, or those whose electrons' and atoms' parts largely cancel, can be much further off; none of those tests was on a magnet."}, "notes": ["Perturbation theory here doesn't take r²SCAN with spin, so the electronic permittivity, on which k² and g rest in part, is HSE06's. In our tests HSE06's electronic permittivity was 5% below the measured one in MnO, and 7 to 25% below PBEsol+U's in four oxides.", "The coefficients are the independent ones of one structural domain, in Voigt's notation, with x along a and y in the plane of a and b. e is for a held strain, and d for a free crystal. Both change sign in the inverted crystal.", "The remaining notes are on the crystal's structure and ground state.", "In our tests on oxides of divalent Mn or Ni, the gap in r²SCAN with a U was mostly too narrow, by up to 1.8 eV.", "r²SCAN+U can choose the wrong magnetic order, or give one to a crystal that really has none."], "values": {"largest_longitudinal_e_C_per_m2": 0.43, "largest_longitudinal_d_pC_per_N": 3.3, "largest_shear_d_pC_per_N": 6.7, "size_of_hydrostatic_d_pC_per_N": 0.0, "largest_longitudinal_g_mV_m_per_N": 50.1, "largest_thickness_coupling_k2_percent": 1.4, "largest_shear_thickness_coupling_k2_percent": 4.3, "largest_clamped_film_e31f_C_per_m2": 0.6, "largest_harvesting_figure_GPa": 5.5, "e_C_per_m2": {"e11": 0.01, "e22": 0.43}, "d_pC_per_N": {"d11": 0.0, "d22": 3.3}, "elastic_constants_GPa": {"C11": 207, "C12": 77.0, "C13": 56.5, "C33": 152, "C44": 11.4}}, "structure": {"cell": {"a": 8.17, "c": 3.132}, "sites": [["Li", "3j", 0.3666, 0.049, 0], ["Mn", "3k", 0.0369, 0.6927, 0.5], ["B", "1a", 0, 0, 0], ["B", "1c", "1/3", "2/3", 0], ["B", "1f", "2/3", "1/3", 0.5], ["O", "3j", 0.0894, 0.8949, 0], ["O", "3j", 0.1388, 0.5833, 0], ["O", "3k", 0.4724, 0.2165, 0.5]], "relaxed_in": "r²SCAN+U (U = 1.7 eV on Mn)", "starting_structure": "a measured one from the Crystallography Open Database"}, "ground_state": {"method": "r²SCAN+U", "program": "dft", "energy_above_hull_meV_per_atom": 0, "magnetic_order": "antiferromagnetic"}, "notes_on_the_results": {"notes": ["The longitudinal e is largest in size along (x, y, z) = (0.00, 1.00, 0.00), at +0.43 C/m². Of that, −0.39 comes from the electrons with the atoms held, and +0.82 from the atoms' shifts.", "A plate's most nearly longitudinal thickness vibration has a coupling k² of up to 1.4%, with the plate's normal along (x, y, z) = (0.00, 1.00, 0.00). Along it, the static permittivity with the cell held is 7.2, and the stiffness against stretching is 207 GPa. A shear thickness vibration's k² is up to 4.3%, with the normal along a. Its motion is along (x, y, z) = (0.00, 1.00, 0.00), with an e of 0.43 C/m² in size and a stiffness at zero field of 65.1 GPa. The static permittivity along that normal is 7.2.", "In a film that its substrate holds in the plane, the transverse coefficient e₃₁,f, which is the charge on its faces for a stretch in the plane, is up to 0.60 C/m² in size, with the film's normal along (x, y, z) = (0.00, 1.00, 0.00). With that normal, e₃₁,f is −0.60 C/m² for a stretch along (x, y, z) = (1.00, 0.00, 0.00), against −0.12 for one across that. Of the −0.60, +0.54 comes from the electrons with the atoms held, and −1.14 from the atoms' shifts. The harvesting figure e₃₁,f²/ε is up to 5.5 GPa, with the normal along (x, y, z) = (0.00, 1.00, 0.00), where the film's relative permittivity is 7.3.", "In size, the largest longitudinal d is 3.3 pC/N, along (x, y, z) = (0.00, 1.00, 0.00). The largest voltage coefficient g of a plate with electrodes on its faces, which is d over the free crystal's permittivity, both along its normal, is 50.1 mV m/N, along (x, y, z) = (0.00, 1.00, 0.00). The largest shear coefficient of any cut is 6.7 pC/N in size, with the field along a, and the shear in a plane that contains the field. The crystal isn't polar, so an equal pressure on all sides gives no polarisation.", "For comparison, the crystal was relaxed again and calculated wholly in PBEsol, with a U of 3.9 eV on Mn. Its volume there is 0.2% larger. Its gap on the k-mesh is then 2.93 eV. That gives a largest longitudinal e of 0.43 C/m² and d of 3.5 pC/N. That relaxation, and any run in PBEsol with phonons or Berry phases, count in this record's times, but not in its values."]}, "run_times": {"this_property": ["r²SCAN+U finite-difference Γ-point phonons with their ground state (36 atoms, 36 k-points, spin-polarised): 15 min on 16 vCPUs (AMD EPYC).", "r²SCAN+U single point with Berry-phase polarisation, 82 runs (36 atoms, 48 k-points, spin-polarised): 16 to 37 s each on 16 vCPUs (AMD EPYC), summing to 38 min.", "HSE06 single point (36 atoms, 9 k-points, spin-polarised): 27 s on 16 vCPUs (AMD EPYC).", "HSE06 DFPT permittivity and Born charges with their ground state (36 atoms, 9 k-points, further k-points of its own for the field's response, spin-polarised): 3.3 min on 32 vCPUs (AMD EPYC).", "PBEsol+U single point, 2 runs (36 atoms, spin-polarised): 14 s (36 k-points) and 23 s (120 k-points) on 16 vCPUs (AMD EPYC).", "PBEsol+U relaxation (36 atoms, 36 k-points, spin-polarised, 5 steps): 16 s on 16 vCPUs (AMD EPYC).", "PBEsol+U single point with band energies, 2 runs (36 atoms, 120 k-points, spin-polarised): 40 s (bands at 15 k-points) and 68 s (bands at 74 k-points) on 16 vCPUs (AMD EPYC).", "PBEsol+U DFPT Γ-point phonons, permittivity and Born charges with their ground state (36 atoms, 50 k-points, further k-points of its own for the field's response, spin-polarised): 6.6 min on 16 vCPUs (AMD EPYC).", "PBEsol+U single point with Berry-phase polarisation, 9 runs (36 atoms, 48 k-points, spin-polarised): 18 to 26 s each on 16 vCPUs (AMD EPYC), summing to 3.3 min.", "Together these used 19 vCPU-hours."]}}